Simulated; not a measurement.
{"formula": "Rb3CaMg2F9", "space_group": "P-3m1", "property": "orbital make-up of the electronic states", "method": {"name": "r²SCAN, with Löwdin's projections of the states", "program": "our DFT code", "known_error": "In our tests on 61 crystals, our DFT code and VASP agreed within 0.05 eV on a centre and 1 point on a share nine times in ten, but another choice of orbitals often changes a share by 10 to 60% of itself, and typically moves a centre by 0.1 eV, or by 0.3 for an early metal's d and 0.7 for a metal's p."}, "notes": ["Our DFT code projects the states on free atoms' orbitals, made orthogonal by Löwdin's method, and our own script averages over energy, so counts and shares are approximate.", "A shell's centre is the mean energy of the middle 80% of its filled states, over all its element's atoms, and its marks are the means around their 10% and 90% points. Its count includes its share of the bonds, so a formally empty shell has one too.", "What a shell has below the lowest energy that is counted, as in the 2s bands of N, O and F, is left out, so its count can be short.", "Energies are from the valence-band top, and states are counted down to −12 eV, or −17 for Rb 4p. A shell may have gaps between its marks, so its centre is a mean and needn't be a level. Weight in a distant band can pull a mark far out, and the centre too.", "The shares of the highest filled and the lowest empty state are means over any states that are degenerate with them. Those within 0.3 eV can differ, since a flatter band nearby can outweigh that state.", "The empty d shell of Ca is projected on for the shares, and not for the counts.", "The d shell of Ca is wide enough to take in part of the neighbours' states, so its weight in the filled states can be too high.", "These states are calculated without spin–orbit coupling, which would split Rb 4p.", "The remaining notes are on the crystal's structure and ground state.", "The gap of a halide in r²SCAN is typically 25 to 35% too narrow, by our tests."], "caution": "Some of these results are doubtful; see the notes after them.", "values": {"filled_shells": {"Rb 4p": {"electrons_per_atom": 6.0, "centre_eV": -6.61, "lower_mark_eV": -6.8, "upper_mark_eV": -6.2}, "F 2p": {"electrons_per_atom": 5.8, "centre_eV": -0.96, "lower_mark_eV": -2.1, "upper_mark_eV": -0.2}}, "shares_within_0.3_eV_of_the_valence_band_top_percent": {"F 2p": 99, "the rest": 1}, "shares_within_0.3_eV_of_the_conduction_band_bottom_percent": {"F 2p": 1, "the rest": 98}, "shares_of_the_highest_filled_state_percent": {"F 2p": 100}, "shares_of_the_lowest_empty_state_percent": {"the rest": 100}}, "structure": {"cell": {"a": 5.902, "c": 7.256}, "sites": [["Rb", "1a", 0, 0, 0], ["Rb", "2d", "1/3", "2/3", 0.331], ["Ca", "1b", 0, 0, 0.5], ["Mg", "2d", "1/3", "2/3", 0.8446], ["F", "3e", 0.5, 0, 0], ["F", "6i", 0.176, 0.824, 0.6818]], "relaxed_in": "r²SCAN", "starting_structure": "a calculated one from the Alexandria database"}, "ground_state": {"method": "r²SCAN", "program": "our DFT code", "energy_above_hull_meV_per_atom": 3, "magnetic_order": "none"}, "notes_on_the_results": {"notes": ["The highest energy at which Rb 4p holds most of the states is −6.34 eV, and the next band begins 3.20 eV above that.", "The rest of the states lies in shells that aren't named, such as most elements' outer s, or in no orbital, as between the atoms. At the conduction-band bottom it is so large that the named shells are a poor description. Most metals' empty p shells aren't projected on, so their neighbours' counts and shares take in part of that weight."]}, "run_times": {"this_property": ["Our DFT code, r²SCAN single point with density of states, 2 runs (15 atoms, 100 k-points, 968-point k-mesh for the density of states): 7 to 9 s each on 16 vCPUs (AMD EPYC).", "Of these, the runs added for the analysis of the shells (methods run: r²SCAN) used 1.9 vCPU-minutes.", "Of these, the runs added for the analysis of the band edges (methods run: r²SCAN) used 2.4 vCPU-minutes.", "A calculation may also rest on runs that weren't added for it."]}}